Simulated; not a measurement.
{"formula": "K2Ag2TeO6", "space_group": "C2/m", "property": "refractive index and optical absorption", "method": {"name": "r²SCAN by independent particles, moved to HSE06's gap, without excitons, local fields, phonons or spin–orbit coupling", "program": "dft", "known_error": "We have no test on magnets, and in our tests on 54 other crystals with direct gaps over 1.2 eV, it missed the refractive index measured below the gap by 3% on average."}, "notes": ["The onsets share the error of HSE06's gap. We have no test on such magnets, and in our tests on 44 magnetic insulators of 3d metals HSE06 missed the measured gap by 0.7 eV on average.", "The remaining notes are on the crystal's structure and ground state.", "r²SCAN can choose the wrong magnetic order, or give one to a crystal that really has none."], "caution": "Some of these results are doubtful; see the notes after them.", "values": {"refractive_index_at_long_wavelengths": 2.3, "electronic_permittivity": 5.51, "refractive_index_at_589_nm": 4.46, "refractive_index_at_589_nm_by_polarisation": {"at 11° from c": 1.95, "at 16° from a": 2.82, "at 9° from b": 8.48}, "birefringence_at_long_wavelengths": 1.143, "birefringence_at_589_nm": 6.531, "abbe_number": null, "onset_of_direct_absorption_at_1_per_μm_eV": 2.06, "onset_above_band_gap_eV": 0.08, "onset_of_direct_absorption_at_10_per_μm_eV": 2.06, "direct_absorption_at_589_nm_per_μm": 29, "efficiency_of_an_ideal_solar_cell_0.5_μm_thick_by_direct_absorption_percent": 20.5}, "structure": {"cell": {"a": 6.108, "b": 9.359, "c": 6.654, "beta": 113.81}, "sites": [["K", "4g", 0, 0.1846, 0], ["Ag", "4h", 0, 0.3327, 0.5], ["Te", "2c", 0, 0, 0.5], ["O", "4i", 0.223, 0, 0.3482], ["O", "8j", 0.1865, 0.148, 0.6951]], "relaxed_in": "r²SCAN", "starting_structure": "a calculated one, made by putting other elements into a structure from the Materials Project or the Crystallography Open Database and relaxing it with the learned potential PET-OMat"}, "ground_state": {"method": "r²SCAN", "program": "dft", "energy_above_hull_meV_per_atom": 19, "magnetic_order": "antiferromagnetic"}, "notes_on_the_results": {"notes": ["Every transition is moved up by 1.26 eV, which makes the least direct gap 2.06 eV, as in HSE06. The band gap in HSE06 is 1.98 eV, and without phonons nothing is absorbed between the two.", "The transition across r²SCAN's least direct gap is weak: its Kane energy 2|p|²/m is 0.02 eV, as a mean over polarisations. No transition at that point up to 3.0 eV higher has a mean Kane energy of 1 eV. But absorption is strong just above that gap, so the transition across the least direct gap doesn't describe the edge.", "Some polarisation reaches 1 per μm at 2.06 eV, and at 2.15 eV all of them do, a spread of 0.09 eV. The first polarisation lies at 11° from b and the last perpendicular to the ab plane, 90° apart.", "Up to 9 eV, the mean ε₂, smoothed by 0.1 eV, has peaks of 17 at 2.2 eV, 2.7 at 3.1 eV and 2.2 at 4.5 eV.", "Light of 589 nm lies above the direct gap, so the index there is the real part of a complex one, which we haven't tested and which can change fast with the wavelength. The mean index doesn't rise from 656 nm to 486, where it is 3.08 and 1.62, so it has no Abbe number.", "The mean indices, the absorption, its onsets and the efficiency are from n and k averaged over the three principal polarisations, whose permittivities are the eigenvalues of the complex tensor. The electronic permittivity is the mean of those eigenvalues in the static limit, and so needn't be the mean index squared. At 589 nm the three polarisations have indices of 1.98, 2.94 and 8.45, and coefficients 4πk/λ of 1.0, 16 and 70 per μm. The principal polarisations aren't all linear here, so their indices differ from those of linear ones, which give the birefringence. The onsets that are given for single polarisations are for linear ones, which needn't be these. Where the polarisations differ much, a real film or powder can be far from their mean, depending on its grains' size and orientation.", "Sunlight (AM1.5G) offers 15.0 mA/cm² above the band gap of 1.98 eV, of which a film 500 nm thick on a mirror, with no reflection at its front, absorbs 13.2 by direct transitions. With only the radiative loss of a perfect absorber with that gap, a film's efficiency would be 20.5%. That is as uncertain as the absorption near the edge.", "The shift exceeds the gap that it corrects, so the strength of the absorption near the edge is uncertain. Where that absorption is strong, the index is uncertain too, even at long wavelengths. In a magnet one shift for all transitions is crude, and those within an ion's own shell, which colour many such crystals, are missing. Its magnetic order, with its orbitals, has less symmetry than the given structure, and so adds to any difference between polarisations. Domains, or warmth, would average that part out. If p, d or f levels of Te form a band edge, spin–orbit coupling mixes them, which can brighten a weak or forbidden transition, though not one that parity forbids, and can shrink the spread between polarisations.", "The remaining notes are on the crystal's structure and ground state.", "Without a U, the gap in r²SCAN of a compound with moments on an open d shell can be several times too narrow."]}, "run_times": {"this_property": ["HSE06 single point with band energies (22 atoms, 24 k-points, bands at 11 k-points, spin-polarised): 73 s on 16 vCPUs (Intel Xeon 6975P-C).", "r²SCAN single point with independent-particle optics (22 atoms, 120 k-points, 60-point k-mesh for the optics, 180 bands, k·p interpolation between the k-points, spin-polarised): 2.2 min on 16 vCPUs (Intel Xeon).", "r²SCAN single point with independent-particle optics (22 atoms, 120 k-points, 1 k-point for the optics, 30 empty bands, spin-polarised): 1.8 min on 16 vCPUs (Intel Xeon).", "Together these used 84 vCPU-minutes."]}}